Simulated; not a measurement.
{"formula": "Ag5S2F", "space_group": "Cm", "property": "relaxed structure and formation energy", "method": {"name": "r²SCAN", "program": "dft", "known_error": "On compounds other than oxides and halides in our tests, it missed measured formation enthalpies by 0.06 eV per atom and volumes by 1.6% on average. Its competing phases and elements may have used one too. Put on one zero, their energies agreed within 0.13 meV per atom in nine of ten, but about one magnetic run in fifty ended in another state."}, "notes": ["The hull is built from a list of measured and predicted phases of these elements, in the same method. Most of those were relaxed by a learned potential and then loosely by DFT, which in a few left the potential's cell as it was.", "In our tests the cohesive energies of 22 transition metals missed by 0.4 eV per atom on average, and a compound carries its elements' errors in proportion.", "A label such as Ag1 counts that element's sites, in the structure's order.", "The formation energy is relative to fcc Ag, orthorhombic S₈ and F₂ molecules.", "Our list of phases has no other structure of this formula, so none was compared.", "r²SCAN puts Cu's and Ag's filled d levels too high, so such a compound's gap is typically 0.6 to 1.1 eV too narrow, and can close."], "caution": "Some of these results are doubtful; see the notes after them.", "structure": {"cell": {"a": 8.487, "b": 8.921, "c": 3.942, "beta": 107.25}, "sites": [["Ag", "2a", 0, 0, 0], ["Ag", "2a", 0.2872, 0, 0.6087], ["Ag", "2a", 0.6371, 0, 0.8127], ["Ag", "4b", 0.441, 0.2104, 0.2482], ["S", "4b", 0.1516, 0.2246, 0.8354], ["F", "2a", 0.8361, 0, 0.3903]], "relaxed_in": "r²SCAN", "before_relaxation": {"source": "a calculated one from the Alexandria database", "space_group": "Cm", "cell": {"a": 8.615, "b": 9.026, "c": 4.013, "beta": 107.84}, "sites": [["Ag", "2a", 0, 0, 0], ["Ag", "2a", 0.281, 0, 0.6236], ["Ag", "2a", 0.6309, 0, 0.8362], ["Ag", "4b", 0.441, 0.2095, 0.2597], ["S", "4b", 0.1497, 0.2252, 0.8505], ["F", "2a", 0.8389, 0, 0.3916]]}}, "values": {"formation_energy_eV_per_atom": -0.349, "energy_above_hull_meV_per_atom": 46, "cohesive_energy_eV_per_atom": 2.99, "band_gap_eV": 0.0, "states_at_fermi_level_per_eV_per_atom": 0.07, "unenhanced_sommerfeld_coefficient_mJ_per_K2_per_mol_of_atoms": 0.18, "density_g_per_cm3": 7.25, "volume_Å3_per_atom": 17.81, "magnetic_order": "none", "dimensions_of_bonding": 3, "is_polar": true, "nearest_neighbours_Å": {"Ag–F": 2.36, "Ag–S": 2.46}, "neighbours": {"Ag1": "2 F at 2.36 and 2.39 Å, 2 S at 2.57 Å and 4 Ag (2 at 2.86, 1 at 2.87 and 1 at 2.95 Å)", "Ag2": "2 S at 2.60 Å and 6 Ag at 2.84 to 3.10 Å", "Ag3": "2 F at 2.40 and 2.70 Å, 2 S at 2.46 Å and 4 Ag (1 at 2.84, 1 at 2.95 and 2 at 3.01 Å)", "Ag4": "3 S (1 at 2.52, 1 at 2.54 and 1 at 2.81 Å), 1 F at 2.84 Å and 4 Ag at 2.86 to 3.10 Å", "S": "6 Ag at 2.46 to 2.81 Å", "F": "6 Ag (3 at 2.36 to 2.40 and 3 at 2.70 to 2.84 Å)"}, "lowest_mixture_of_other_formulas": [{"formula": "Ag2S", "space_group": "Cmcm", "share_of_atoms": 0.625, "formation_energy_eV_per_atom": -0.125, "structure_is_from": "the Materials Project"}, {"formula": "Ag3SF2", "space_group": "Immm", "share_of_atoms": 0.25, "formation_energy_eV_per_atom": -0.845, "structure_is_from": "Alexandria"}, {"formula": "Ag2F", "space_group": "P-3m1", "share_of_atoms": 0.125, "formation_energy_eV_per_atom": -0.847, "structure_is_from": "the Materials Project"}], "energy_above_that_mixture_meV_per_atom": 46}, "notes_on_the_results": {"notes": ["DFT reaches this structure both by itself and after a learned potential has taken the relaxation's first steps. No distortion of lower symmetry was looked for, except any that an order of spins or orbitals brings, so the crystal may be unstable against one.", "The states at the Fermi level are averaged over about 0.1 eV. Its bands overlap so little that this average may be what gives it most of them, so they and the Sommerfeld coefficient are only rough.", "Through its 2 to 3 S and 0 to 2 F, each Ag shares edges with 1 to 6 Ag, and corners with 8 to 14 Ag (Ag–F/S–Ag 74 to 178°).", "No lower state came from starting with parallel spins.", "It has no gap, as the valence and conduction bands overlap, by at least 0.18 eV."]}, "run_times": {"relaxation_and_ground_state": ["The learned potential PET-MAD, first guess at the structure, which DFT may not use (8 atoms): 12 s on 4 vCPUs (AMD EPYC).", "r²SCAN single point, 5 runs (8 atoms): from 15 s (216 k-points, light settings) to 26 s (216 k-points, spin-polarised, light settings) on 4 vCPUs (AMD EPYC), summing to 1.7 min.", "r²SCAN single point (8 atoms, 660 k-points): 16 s on 16 vCPUs (AMD EPYC).", "r²SCAN relaxation, 2 runs (8 atoms): 12 s (288 k-points, 2 steps) and 14 s (144 k-points, 7 steps) on 16 vCPUs (AMD EPYC).", "r²SCAN relaxation (8 atoms, 105 k-points, 6 steps): 22 s on 4 vCPUs (AMD EPYC).", "r²SCAN single point with band energies, 2 runs (8 atoms, 352 k-points): 22 s (bands at 491 k-points) and 51 s (bands at 1,514 k-points) on 16 vCPUs (AMD EPYC).", "r²SCAN single point with band energies (8 atoms, 352 k-points, bands at 25 k-points): 31 s on 4 vCPUs (AMD EPYC).", "Together these used 42 vCPU-minutes."]}}